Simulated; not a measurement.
{"material": "amorphous Si₅₈Mg₂₁P₂₁ oxide", "nominal_atomic_percent": {"Mg": 7.25, "O": 65.46, "P": 7.25, "Si": 20.03}, "how_its_cells_were_made": "The learned potential PET-MAD-S 1.6 cooled 6 melts of about 101 atoms (starting temperature 3800 to 4300 K) at 83 to 95 K/ps, with its pressure corrected to DFT's, to 45% of their starting temperature, and then to 300 K in a few ps. VASP, in r²SCAN+rVV10 without spin, then relaxed each glass's atoms and volume at 0 K. Springs kept the hot anions from pairing. So fast a quench leaves more disorder than a real glass has, and the composition may really crystallise or unmix.", "cell": "Number 4 of 6. One cell's values scatter about the glass's.", "atoms_in_the_cell": {"Mg": 7, "O": 67, "P": 8, "Si": 20}, "structure": {"method": "A learned potential's quench, last relaxed in r²SCAN+rVV10 by our DFT code.", "cubic_cell_side_angstrom": 11.179, "positions_angstrom": {"Mg": [[4.92, 4.74, 10.25], [3.08, 1.25, 5.78], [7.71, 3.62, 1.49], [10.72, 2.5, 0.91], [2.97, 1.66, 9.26], [2.95, 2.78, 0.99], [9.82, 1.93, 6.02]], "O": [[8.95, 5.57, 4.29], [10.5, 0.84, 1.88], [9.63, 3.41, 8.46], [1.32, 2.83, 2.14], [1.92, 10.0, 10.33], [9.54, 1.51, 4.16], [8.89, 5.62, 1.21], [9.56, 3.59, 2.33], [2.54, 1.14, 0.04], [6.49, 9.43, 0.49], [9.96, 4.22, 6.01], [2.11, 10.81, 5.5], [5.98, 0.1, 2.24], [2.78, 4.91, 6.07], [4.1, 10.32, 0.64], [0.1, 10.84, 3.95], [4.62, 3.73, 4.82], [4.52, 0.24, 4.25], [2.15, 2.22, 4.45], [7.17, 2.56, 9.21], [3.69, 7.36, 7.36], [9.82, 8.22, 4.07], [10.55, 8.96, 1.66], [6.83, 4.61, 2.87], [1.77, 10.22, 1.74], [1.5, 7.88, 0.62], [9.02, 2.73, 11.06], [0.67, 8.02, 9.2], [3.08, 4.66, 11.17], [1.5, 3.11, 10.04], [4.46, 10.08, 6.51], [5.14, 8.94, 8.71], [10.44, 5.96, 8.03], [6.05, 0.78, 10.89], [8.95, 10.51, 3.09], [3.25, 7.75, 9.87], [5.77, 1.85, 6.26], [6.25, 2.0, 3.75], [10.87, 5.68, 2.85], [9.8, 6.94, 10.35], [4.56, 2.71, 9.73], [2.93, 4.7, 8.7], [8.03, 8.23, 2.2], [11.04, 0.38, 6.36], [4.17, 1.88, 2.31], [0.37, 9.1, 5.72], [1.05, 5.65, 9.94], [7.15, 4.04, 5.39], [8.12, 4.94, 9.9], [7.2, 7.03, 0.0], [6.17, 3.49, 0.27], [0.16, 6.42, 5.21], [4.1, 6.36, 4.16], [2.55, 4.49, 3.45], [2.92, 2.43, 7.32], [0.81, 3.9, 7.48], [5.58, 7.43, 2.14], [3.79, 11.12, 8.65], [6.73, 10.71, 5.47], [1.19, 8.15, 3.35], [0.3, 3.79, 4.3], [5.18, 8.8, 4.28], [6.22, 11.05, 7.98], [5.2, 6.43, 9.27], [11.07, 4.52, 0.61], [6.64, 6.62, 4.55], [8.31, 1.24, 6.89]], "P": [[5.18, 1.12, 3.08], [4.85, 10.31, 8.01], [10.19, 4.86, 1.76], [4.28, 7.48, 8.69], [0.63, 10.64, 5.47], [2.06, 4.5, 10.02], [1.56, 3.27, 3.57], [10.05, 0.46, 3.25]], "Si": [[6.9, 0.68, 6.67], [6.0, 2.98, 5.1], [0.98, 8.8, 1.87], [10.47, 4.43, 7.51], [5.99, 2.32, 10.33], [2.4, 3.94, 7.3], [8.53, 3.34, 9.67], [1.82, 8.4, 10.28], [0.14, 7.92, 4.59], [9.34, 8.96, 2.73], [11.04, 6.64, 9.36], [6.79, 8.02, 1.21], [3.56, 4.94, 4.66], [5.63, 10.76, 0.68], [7.41, 5.2, 4.2], [10.49, 5.14, 4.57], [5.4, 7.26, 3.77], [5.28, 10.15, 5.09], [2.56, 10.79, 0.43], [8.51, 6.15, 10.88]]}}, "density": {"method": "The volume that VASP's r²SCAN+rVV10 gave after the learned potential's quench.", "known_error": "It was 4% from the measured density (root mean square) in 45 oxide glasses and dense films.", "g_per_cm3": 2.44}, "thermal_conductivity": {"method": "Calculated by the harmonic theory of Allen and Feldman, in r²SCAN+rVV10 without spin, by our plane-wave PAW DFT code. That relaxed the cell's atoms again at its volume, to 0.003 eV/Å, and found its force constants by perturbation theory, at 500 eV and Γ. They were interpolated to 4×4×4 wavevectors, with the long-ranged forces of the Born charges. A mode's diffusivity sums its couplings to the others by the heat flux, and we gave that sum's delta function a Gaussian's standard deviation of 1.5 meV, which is four spacings of the lower half of the modes. The modes have Bose–Einstein statistics, and the structure is frozen at every temperature. Anharmonicity, the long free paths of sound waves, any electrons' heat and a film's interfaces are left out.", "known_error": "It usually reads low, and it failed its check on films. For about 55 bulk oxide glasses at room temperature, it gave a median 0.8 of the measured value, and 0.65 to 1.1 for eight in ten. About a quarter of those were measured as diffusivities, which we multiplied by our own heat capacities. For 19 oxide and nitride films the median was 0.8 too, but that range was 0.5 to 1.6, and it predicted the changes between one laboratory's films no better than assuming none. In–Zn and In–Ga–Zn oxides read 0.45 to 0.75, and no oxide of Hf or Zr could be checked. Other temperatures are nearly unchecked, and the cold values can be much lower still, as Si₃N₄'s was at 100 K.", "at_300_k_w_per_m_k": 0.775, "along_x_y_and_z_at_300_k_w_per_m_k": [0.777, 0.84, 0.709], "by_temperature_w_per_m_k": {"100 K": 0.388, "150 K": 0.538, "200 K": 0.643, "250 K": 0.719, "300 K": 0.775, "400 K": 0.853, "500 K": 0.902, "600 K": 0.935}}, "dielectric_response": {"method": "Perturbation theory in r²SCAN+rVV10 by our DFT code, on a shifted 2×2×2 mesh, with the ions' part from the harmonic modes at Γ. One soft mode can dominate that part in a cell.", "known_error": "These weren't themselves checked against measurements. In 356 oxide cells both constants were a median 2% above those of a method in VASP, whose static constant erred by about 25% against measured oxides. That one was 1.6 to 1.8 times too high for five of nine films with much La or Zr, and only 0.4 to 0.6 of the four highest measured constants, those of Nb₂O₅, SrTa₂O₆, LaLuO₃ and a bismuth borate.", "electronic_dielectric_constant": 2.27, "static_dielectric_constant": 4.89, "mean_born_charges_e": {"Mg": 2.07, "O": -1.57, "P": 3.29, "Si": 3.21}}, "run_times": ["r²SCAN+rVV10 relaxation, perturbation theory with a field and Allen–Feldman sums in our DFT code (102 atoms): 497 s on 16 vCPUs (AMD EPYC)."]}